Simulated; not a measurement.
{"formula": "Sc3RhIn2AlGe2", "space_group": "Amm2", "property": "relaxed structure and formation energy", "method": {"name": "r²SCAN", "program": "dft", "known_error": "On alloys and other crystals with few anions or none in our tests, it missed measured formation enthalpies by 0.05 eV per atom and volumes by 1.5% on average. Its competing phases and elements may have used any of our builds. Put on one zero, their energies agreed within 0.13 meV per atom in nine of ten, but about one magnetic run in fifty ended in another state."}, "notes": ["A learned potential took the relaxation's first steps, and DFT finished it. No distortion of lower symmetry was looked for, except any that an order of spins or orbitals brings, so the crystal may be unstable against one.", "The hull is built from a list of measured and predicted phases of these elements, in the same method. Most of those were relaxed by a learned potential and then loosely by DFT, which in a few left the potential's cell as it was.", "In our tests the cohesive energies of 22 transition metals missed by 0.4 eV per atom on average, and a compound carries its elements' errors in proportion.", "The states at the Fermi level are averaged over about 0.1 eV.", "A label such as Sc1 counts that element's sites, in the structure's order.", "Our list of phases has no other structure of this formula, so none was compared."], "structure": {"cell": {"a": 4.102, "b": 12.113, "c": 6.858}, "sites": [["Sc", "2a", 0, 0, 0], ["Sc", "4d", 0, 0.2027, 0.376], ["Rh", "2a", 0, 0, 0.5549], ["In", "4e", 0.5, 0.1244, 0.7015], ["Al", "2b", 0.5, 0, 0.3408], ["Ge", "4e", 0.5, 0.1602, 0.0893]], "relaxed_in": "r²SCAN", "before_relaxation": {"source": "a calculated one from the Open Quantum Materials Database", "space_group": "Amm2", "cell": {"a": 4.119, "b": 12.186, "c": 6.903}, "sites": [["Sc", "2a", 0, 0, 0], ["Sc", "4d", 0, 0.2032, 0.376], ["Rh", "2a", 0, 0, 0.5544], ["In", "4e", 0.5, 0.125, 0.7014], ["Al", "2b", 0.5, 0, 0.3402], ["Ge", "4e", 0.5, 0.1597, 0.0895]]}}, "values": {"formation_energy_eV_per_atom": -0.773, "energy_above_hull_meV_per_atom": 45, "cohesive_energy_eV_per_atom": 4.51, "band_gap_eV": 0.0, "states_at_fermi_level_per_eV_per_atom": 0.34, "unenhanced_sommerfeld_coefficient_mJ_per_K2_per_mol_of_atoms": 0.8, "density_g_per_cm3": 6.23, "volume_Å3_per_atom": 18.93, "magnetic_order": "none", "dimensions_of_bonding": 3, "is_polar": true, "nearest_neighbours_Å": {"Rh–Al": 2.52, "Al–Ge": 2.6, "In–Ge": 2.69, "Sc–Rh": 2.74, "Sc–Ge": 2.89}, "neighbours": {"Sc1": "4 Ge at 2.89 Å, 1 Rh at 3.05 Å, 2 Al at 3.11 Å, 4 In at 3.27 Å and 2 Sc at 3.56 Å", "Sc2": "1 Rh at 2.74 Å, 4 Ge (2 at 2.89 and 2 at 3.02 Å), 4 In (2 at 3.17 and 2 at 3.18 Å), 2 Al at 3.21 Å and 4 Sc (1 at 3.56, 2 at 3.62 and 1 at 3.70 Å)", "Rh": "2 Al at 2.52 Å, 4 In at 2.74 Å and 3 Sc (2 at 2.74 and 1 at 3.05 Å)", "In": "2 Ge at 2.69 and 2.72 Å, 2 Rh at 2.74 Å, 1 Al at 2.90 Å, 1 In at 3.01 Å and 6 Sc (2 at 3.17, 2 at 3.18 and 2 at 3.27 Å)", "Al": "2 Rh at 2.52 Å, 2 Ge at 2.60 Å, 2 In at 2.90 Å and 6 Sc (2 at 3.11 and 4 at 3.21 Å)", "Ge": "1 Al at 2.60 Å, 2 In at 2.69 and 2.72 Å and 6 Sc (4 at 2.89 and 2 at 3.02 Å)"}, "shortest_distances_of_other_pairs_Å": {"Ge–Ge": 3.88}, "lowest_mixture_of_other_formulas": [{"formula": "Sc5Ge4", "space_group": "Pnma", "share_of_atoms": 0.333, "formation_energy_eV_per_atom": -0.927, "structure_is_from": "the Materials Project"}, {"formula": "ScIn3", "space_group": "Pm-3m", "share_of_atoms": 0.296, "formation_energy_eV_per_atom": -0.396, "structure_is_from": "the Materials Project"}, {"formula": "RhAl", "space_group": "Pm-3m", "share_of_atoms": 0.222, "formation_energy_eV_per_atom": -1.167, "structure_is_from": "the Materials Project"}, {"formula": "ScGe", "space_group": "Cmcm", "share_of_atoms": 0.148, "formation_energy_eV_per_atom": -0.895, "structure_is_from": "the Materials Project"}], "energy_above_that_mixture_meV_per_atom": 45}, "notes_on_the_results": {"notes": ["The formation energy is relative to hcp Sc (ferromagnetic in r²SCAN, unlike the real metal; the moments lower that metal by about 40 meV per Sc atom), fcc Rh, tetragonal In, fcc Al and diamond Ge.", "No lower state came from starting with parallel or opposed spins."]}, "run_times": {"relaxation_and_ground_state": ["The learned potential PET-MAD, first guess at the structure, which DFT may not use (9 atoms): 14 s on 4 vCPUs (AMD EPYC).", "r²SCAN single point, 10 runs (9 atoms): from 12 s (180 k-points, light settings) to 38 s (480 k-points) on 4 vCPUs (AMD EPYC), summing to 3.8 min.", "r²SCAN single point, 4 runs (18 atoms, spin-polarised, light settings): from 14 s (96 k-points) to 18 s (90 k-points) on 16 vCPUs (AMD EPYC), summing to 65 s.", "r²SCAN relaxation (9 atoms, 224 k-points, 5 steps): 14 s on 16 vCPUs (AMD EPYC).", "r²SCAN single point with band energies (9 atoms, 288 k-points, bands at 215 k-points): 13 s on 16 vCPUs (AMD EPYC).", "Together these used 41 vCPU-minutes."]}}